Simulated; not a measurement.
{"formula": "BaPdCuSb2", "space_group": "P4/nmm", "property": "Mössbauer parameters", "of": {"nucleus": "121Sb"}, "method": {"name": "r²SCAN", "program": "dft", "known_error": "In our tests its isomer shifts missed 16 measured ones by 0.5 mm/s on average, and its quadrupole couplings missed 83 measured ones of various elements, three of them Sb's, by 10% in the median."}, "notes": ["The parameters are for atoms at rest. Velocities are for the γ ray of 37.13 keV. The coupling is eQVzz, for the ground level's tabulated quadrupole moment Q of −543 mb (Stone, IAEA, INDC(NDS)-0833, 2021). A site's number counts its element's sites in the structure's order.", "The isomer shift is against InSb, from the density at the nucleus by a straight line that is fitted to the measured shifts of 16 sites. In our tests that line put InSb itself at +0.47 mm/s, and not at zero. How well it ranks similar crystals hasn't been tested.", "Spin–orbit coupling is left out, which can move the gradients at and beside Sb. In our tests it moved some heavy elements' by next to nothing, and Bi's in Bi₂Se₃ by over half."], "caution": "Some of these results are doubtful; see the notes after them.", "values": {"sites": {"Sb1": {"isomer_shift_mm_per_s": -0.71, "quadrupole_coupling_mm_per_s": 10.69, "Vzz_1e21_V_per_m2": -24.4, "asymmetry": 0, "Vzz_axis": "along c"}, "Sb2": {"isomer_shift_mm_per_s": 1.11, "quadrupole_coupling_mm_per_s": -1.12, "Vzz_1e21_V_per_m2": 2.57, "asymmetry": 0, "Vzz_axis": "along c (towards a neighbouring Pd)"}}, "mean_isomer_shift_mm_per_s": 0.2}, "structure": {"origin_choice": 2, "cell": {"a": 4.717, "c": 10.867}, "sites": [["Ba", "2c", 0.25, 0.25, 0.241], ["Pd", "2c", 0.25, 0.25, 0.6236], ["Cu", "2a", 0.75, 0.25, 0], ["Sb", "2b", 0.75, 0.25, 0.5], ["Sb", "2c", 0.25, 0.25, 0.8766]], "relaxed_in": "r²SCAN", "starting_structure": "a calculated one from the Open Quantum Materials Database"}, "ground_state": {"method": "r²SCAN", "program": "dft", "energy_above_hull_meV_per_atom": 10, "magnetic_order": "none"}, "notes_on_the_results": {"notes": ["At Sb2, a coarser mesh of k-points changes the quadrupole coupling by 0.08 mm/s.", "By Löwdin's projections, Sb1's valence shell holds 1.63 s and 3.34 p electrons, of which the p orbital along the axis of Vzz holds 1.28 electrons, and the two across it 1.03 each on average; Sb2's valence shell holds 1.59 s and 3.89 p electrons, of which the p orbital along the axis of Vzz holds 1.28 electrons, and the two across it 1.31 each on average. These counts move charge from anions to cations, so they compare only between sites with like neighbours, and to about 0.03 electron. In our tests such counts followed large changes of a gradient, but not always those of about 10%. In a few test crystals an s electron was worth about −19 mm/s of shift, and a p electron +1."]}, "run_times": {"this_property": ["r²SCAN single point with electric field gradients, 2 runs (10 atoms): 22 s (768 k-points) and 24 s (1,620 k-points) on 16 vCPUs (AMD EPYC).", "r²SCAN single point (10 atoms, 384 k-points): 35 s on 4 vCPUs (AMD EPYC).", "Together these used 15 vCPU-minutes."]}}